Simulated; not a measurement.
{"formula": "Cs2AgNbS4", "space_group": "Fddd", "property": "lattice thermal conductivity", "of": {"temperature_K": 300}, "method": {"name": "the phonons' Boltzmann equation with three-phonon, four-phonon and isotope scattering, and wave-like tunnelling between branches, on forces from r²SCAN+rVV10", "program": "The DFT code, phono3py 4.13 and FourPhonon 1.3, with our own scripts for the force constants", "known_error": "In our test of r²SCAN near 300 K on 7 crystals with such strongly damped phonons, it was typically a factor of 1.4 from the measured value, and mostly too low."}, "notes": ["The conductivity is a mean over directions, for the perfect lattice as it is at 0 K, whether or not that survives to this temperature.", "The force constants were fitted to the forces in 86 randomly displaced supercells, with Born charges found by perturbation theory with r²SCAN.", "The strongest bonds set the cubic forces' share, which says little of a loosely held atom.", "The carriers' medians are weighted by the heat that each mode carries, and that of the free path needn't be the product of the other two. These medians follow whichever modes still carry the heat, so more scattering can raise them.", "The carriers' speed along a direction is only its part that way, and the figures that name no direction are of the mean.", "Branches are counted from the lowest at each wavevector.", "The phonons' mesh has 540 wavevectors, and a listed mode's share of the heat is that of all its equivalent wavevectors together. The modes nearest Γ also stand for the longer waves that the mesh misses, so their shares, and those of the lowest frequencies, depend on the mesh. The four-phonon rates are sampled at random, so the lifetime and share of a mode that is scattered mostly that way can be far off.", "Tunnelling between branches is in the conductivity, and is left out of the shares of the heat and of the medians.", "Wavevectors q are in the reciprocal axes of the conventional cell.", "The remaining notes are on the crystal's structure and ground state.", "r²SCAN+rVV10 puts Cu's and Ag's filled d levels too high, so such a compound's gap is typically 0.6 to 1.1 eV too narrow, and can close."], "caution": "Some of these results are doubtful; see the notes after them.", "values": {"conductivity_W_per_m_K": 0.5, "conductivity_by_axis_W_per_m_K": {"a": 0.78, "b": 0.38, "c": 0.35}, "isotopically_pure_conductivity_W_per_m_K": 0.5, "conductivity_in_100_nm_grains_W_per_m_K": 0.44, "conductivity_by_axis_within_one_100_nm_grain_W_per_m_K": {"a": 0.71, "b": 0.32, "c": 0.28}, "frequency_below_which_heat_is_carried_in_100_nm_grains_cm-1": {"50%": 30, "90%": 111}, "percent_of_heat_by_the_lowest_three_branches_in_100_nm_grains": 41, "lattice_thermal_diffusivity_mm2_per_s": 0.41, "isochoric_heat_capacity_MJ_per_m3_K": 1.21, "heat_carriers": {"median_free_path_nm": 7.3, "median_speed_km_per_s": 1.4, "median_lifetime_ps": 5.2, "percent_of_heat_capacity_that_carries_half_the_heat": 1.3}, "heat_carriers_along_the_best_direction": {"median_speed_km_per_s": 1.3, "median_lifetime_ps": 2.7, "percent_of_heat_capacity_that_carries_half_the_heat": 1.9}, "heat_carriers_along_the_worst_direction": {"median_speed_km_per_s": 0.97, "median_lifetime_ps": 15, "percent_of_heat_capacity_that_carries_half_the_heat": 0.1}, "frequency_below_which_heat_is_carried_cm-1": {"50%": 25, "90%": 111}, "percent_of_heat_by_frequency_cm-1": {"0 to 20": 37, "20 to 40": 29, "40 to 60": 8, "60 to 80": 7, "80 to 100": 8, "100 to 120": 4, "120 to 140": 2, "over 140": 5}, "percent_of_heat_by_branch": {"1": 22, "2": 17, "3": 9, "4": 10, "5": 5, "6": 2, "7 to 48": 35}, "modes_that_carry_the_most_heat": [{"branch": 3, "at": "q = (0, 1/5, 0)", "equivalent_wavevectors": 2, "frequency_cm-1": 12, "speed_km_per_s": 2.5, "lifetime_ps": 39, "percent_of_heat": 3.1}, {"branch": 3, "at": "q = (0, 0, 1/3)", "equivalent_wavevectors": 2, "frequency_cm-1": 12, "speed_km_per_s": 2.5, "lifetime_ps": 39, "percent_of_heat": 3.0}, {"branch": 2, "at": "q = (1/9, 0, 1/3)", "equivalent_wavevectors": 4, "frequency_cm-1": 13, "speed_km_per_s": 2.0, "lifetime_ps": 28, "percent_of_heat": 3.0}, {"branch": 4, "at": "q = (1/9, 1/5, 0)", "equivalent_wavevectors": 4, "frequency_cm-1": 27, "speed_km_per_s": 3.0, "lifetime_ps": 8.4, "percent_of_heat": 2.1}, {"branch": 2, "at": "q = (1/9, 1/5, 1/3)", "equivalent_wavevectors": 8, "frequency_cm-1": 16, "speed_km_per_s": 1.6, "lifetime_ps": 17, "percent_of_heat": 2.1}, {"branch": 1, "at": "q = (0, 1/5, 1/3)", "equivalent_wavevectors": 4, "frequency_cm-1": 9, "speed_km_per_s": 1.3, "lifetime_ps": 53, "percent_of_heat": 2.0}, {"branch": 1, "at": "q = (1/9, 1/5, 0)", "equivalent_wavevectors": 4, "frequency_cm-1": 9, "speed_km_per_s": 1.4, "lifetime_ps": 40, "percent_of_heat": 2.0}, {"branch": 4, "at": "q = (1/9, 0, 0)", "equivalent_wavevectors": 2, "frequency_cm-1": 24, "speed_km_per_s": 3.4, "lifetime_ps": 9.5, "percent_of_heat": 2.0}], "heat_capacity_weighted_anharmonic_linewidth_percent_of_frequency": 5.9, "cubic_forces_at_classical_thermal_displacements_percent_of_harmonic": 20, "four_phonon_percent_of_heat_carrying_phonons_scattering": 24, "tunnelling_percent_of_conductivity": 22}, "structure": {"origin_choice": 2, "cell": {"a": 5.934, "b": 14.034, "c": 24.375}, "sites": [["Cs", "16g", 0.125, 0.125, 0.4453], ["Ag", "8a", 0.125, 0.125, 0.125], ["Nb", "8b", 0.125, 0.125, 0.625], ["S", "32h", 0.0924, 0.2786, 0.9297]], "relaxed_in": "r²SCAN+rVV10", "starting_structure": "a measured one from the Crystallography Open Database"}, "ground_state": {"method": "r²SCAN+rVV10", "program": "dft", "energy_above_hull_meV_per_atom": 0, "magnetic_order": "none"}, "notes_on_the_results": {"notes": ["The conductivity would be 35% higher without four-phonon scattering, and unchanged in the relaxation-time approximation.", "Our own correction for the longest sound waves, which phono3py's mesh samples poorly, gives 9% of the conductivity.", "The grains' walls are taken to scatter every phonon. The conductivity in grains includes 0.11 W/(m K) of tunnelling, which was calculated again with the walls' scattering added to the modes' widths. The values by axis within one grain include tunnelling.", "Tunnelling isn't calculated again for the mean values without four-phonon scattering and with one isotope of each element, but is held at 0.11 W/(m K).", "By the fitted force constants, the lowest optical mode at Γ is 16 cm⁻¹, moving the atoms mostly along a, with 73% of its kinetic energy on Cs and 16% on S; and the lowest mode of the waves that double the cell, at the zone-boundary point q = (0, 0, 1), is 10 cm⁻¹, with 45% of its kinetic energy on Cs, 22% on S, 17% on Ag and 16% on Nb. Under 40 cm⁻¹ the fit can be off by tens of cm⁻¹, and can hide a weak instability. A mode can be low because its atoms are heavy, so these shares needn't show which atom is held most loosely.", "At 300 K its phonons are strongly damped. Heat then also shifts their frequencies, which is left out, and can change the value by a third or more.", "A separate calculation of its harmonic spectrum, by frozen waves, found no imaginary mode at its own wavevectors."]}, "run_times": {"this_property": ["Drawing of randomly displaced supercells: 1 s on 4 vCPUs (AMD EPYC).", "r²SCAN+rVV10 single point, 90 runs: from 9 s (80 atoms, 3 k-points) to 52 s (80 atoms, 12 k-points) on 16 vCPUs (AMD EPYC), summing to 35 min.", "r²SCAN DFPT permittivity and Born charges with their ground state (16 atoms, 40 k-points, further k-points of its own for the field's response): 33 s on 16 vCPUs (AMD EPYC).", "phono3py and FourPhonon, phonon Boltzmann transport with three-phonon scattering and randomly sampled four-phonon processes, after a fit of force constants to given forces (16 atoms, 540 three-phonon q-points): 5.1 min on 16 vCPUs (AMD EPYC).", "Together these used 11 vCPU-hours."]}}